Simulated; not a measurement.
{"formula": "Pt5Cu", "space_group": "Cmmm", "property": "plasma frequency and Fermi velocity", "method": {"name": "r²SCAN", "program": "The DFT code and BoltzTraP2 26.3.1", "known_error": "In our tests on 28 metals, its plasma frequencies missed the measured ones by 13% in the median and were mostly too high, most of all in the magnets Fe and FeSn, at 1.7 and 2.6 times the measured."}, "notes": ["BoltzTraP2 interpolated the bands from 7089 irreducible k-points. The sums over the Fermi surface are at 300 K, without spin–orbit coupling. The plasma frequency is Drude's, unscreened. All electrons are taken to have one mean free path λ, which isn't calculated. Correlations that make electrons heavier are left out."], "values": {"plasma_frequency_eV": 5.48, "rms_fermi_velocity_1e5_m_per_s": 4.21, "resistivity_times_mean_free_path_1e-16_ohm_m2": 7.9, "lowest_plasma_frequency_eV": 4.72, "highest_plasma_frequency_eV": 6.32, "resistivity_times_mean_free_path_along_best_axis_1e-16_ohm_m2": 6.1, "resistivity_times_mean_free_path_along_worst_axis_1e-16_ohm_m2": 10.6}, "structure": {"cell": {"a": 3.885, "b": 11.701, "c": 3.883}, "sites": [["Pt", "2a", 0, 0, 0], ["Pt", "4i", 0, 0.3342, 0], ["Pt", "4j", 0, 0.1603, 0.5], ["Cu", "2c", 0.5, 0, 0.5]], "relaxed_in": "r²SCAN", "starting_structure": "a calculated one from the Alexandria database"}, "ground_state": {"method": "r²SCAN", "program": "dft", "energy_above_hull_meV_per_atom": 6, "magnetic_order": "none"}, "notes_on_the_results": {"notes": ["The plasma frequency is 6.32 eV along a, 5.28 along c and 4.72 along b, with a root mean square of 5.48. On their own k-mesh, these sums have 0.95 states per eV and atom at the Fermi level.", "The resistivity times λ is 6.10 × 10⁻¹⁶ Ω m² along a, 8.22 along c and 10.6 along b, with a harmonic mean of 7.90."]}, "run_times": {"this_property": ["r²SCAN single point with band energies, 5 runs (6 atoms, 480 k-points): from 15 s (bands at 149 k-points) to 24 s (bands at 320 k-points) on 4 vCPUs (AMD EPYC), summing to 1.7 min.", "r²SCAN single point with band energies, 10 runs (6 atoms, 480 k-points): from 8 s (bands at 375 k-points) to 18 s (bands at 1,182 k-points) on 16 vCPUs (AMD EPYC), summing to 2.5 min.", "BoltzTraP2, band interpolation and Boltzmann transport, 4 runs (6 atoms, 9 bands): from 7 s (149 irreducible k-points) to 38 s (2,508 irreducible k-points) on 4 vCPUs (AMD EPYC), summing to 70 s.", "BoltzTraP2, band interpolation and Boltzmann transport (6 atoms, 9 bands, 7,089 irreducible k-points): 3.0 min on 32 vCPUs (AMD EPYC).", "Together these used 2.4 vCPU-hours."]}}